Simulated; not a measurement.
{"formula": "Y7In3C2", "space_group": "Cmmm", "property": "electric field gradients and quadrupole couplings", "method": {"name": "r²SCAN", "program": "dft", "known_error": "In our tests on 74 crystals, 83 quadrupole couplings of various elements lay typically 10% from the measured ones, and within 25% four times in five, though small ones can be far off."}, "notes": ["The gradients are for atoms at rest. Vzz is the tensor's principal value of largest size. A coupling is the size of eQVzz/h, for the isotope's tabulated quadrupole moment Q (Stone, IAEA, INDC(NDS)-0833, 2021). A site's number counts its element's sites in the structure's order.", "Spin–orbit coupling is left out, which can move the gradients at and beside In. In our tests it moved some heavy elements' by next to nothing, and Bi's in Bi₂Se₃ by over half."], "caution": "Some of these results are doubtful; see the notes after them.", "values": {"sites": {"Y1": {"Vzz_1e21_V_per_m2": -20.1, "asymmetry": 0.08}, "Y2": {"Vzz_1e21_V_per_m2": -10.3, "asymmetry": 0.15}, "Y3": {"Vzz_1e21_V_per_m2": -20.9, "asymmetry": 0.01}, "Y4": {"Vzz_1e21_V_per_m2": -22.8, "asymmetry": 0.08}, "In1": {"Vzz_1e21_V_per_m2": 1.54, "asymmetry": 0.55, "Vzz_axis": "along b", "isotope": "115In", "quadrupole_coupling_size_MHz": 28.7, "highest_NQR_line_MHz": 4.66}, "In2": {"Vzz_1e21_V_per_m2": -10.3, "asymmetry": 0.95, "Vzz_axis": "along c", "isotope": "115In", "quadrupole_coupling_size_MHz": 192, "highest_NQR_line_MHz": 29.6}, "C": {"Vzz_1e21_V_per_m2": 0.26, "asymmetry": 0.23}}}, "structure": {"cell": {"a": 4.936, "b": 24.179, "c": 4.881}, "sites": [["Y", "2a", 0, 0, 0], ["Y", "4i", 0, 0.2006, 0], ["Y", "4i", 0, 0.3975, 0], ["Y", "4j", 0, 0.0987, 0.5], ["In", "2c", 0.5, 0, 0.5], ["In", "4j", 0, 0.3022, 0.5], ["C", "4i", 0, 0.1029, 0]], "relaxed_in": "r²SCAN", "starting_structure": "a calculated one, made by putting other elements into a structure from the Materials Project or the Crystallography Open Database and relaxing it with the learned potential PET-OMat"}, "ground_state": {"method": "r²SCAN", "program": "dft", "energy_above_hull_meV_per_atom": 44, "magnetic_order": "none"}, "notes_on_the_results": {"notes": ["By Löwdin's projections, In1's p orbital along the axis of Vzz holds 0.92 electrons, and the two across it 0.94 each on average; In2's p orbital along the axis of Vzz holds 0.97 electrons, and the two across it 0.78 each on average. These counts move charge from anions to cations, so they compare only between sites with like neighbours, and to about 0.03 electron. In our tests an imbalance of under 0.2 electron followed the gradient poorly.", "At Y1, Y2, Y3, Y4 and C, a coarser mesh of k-points may change the gradient by up to a quarter, or by 0.04 × 10²¹ V/m² where it is small.", "Where the asymmetry is near 1, Vzz's sign and axis say little."]}, "run_times": {"this_property": ["r²SCAN single point with electric field gradients (12 atoms, 640 k-points): 13 s on 16 vCPUs (AMD EPYC).", "r²SCAN single point with electric field gradients (12 atoms, 280 k-points): 18 s on 4 vCPUs (AMD EPYC).", "r²SCAN single point (12 atoms, 280 k-points): 21 s on 4 vCPUs (AMD EPYC).", "Together these used 6.1 vCPU-minutes."]}}